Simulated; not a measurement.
{"formula": "Y8PdGa2", "space_group": "C2/m", "property": "plasma frequency and Fermi velocity", "method": {"name": "r²SCAN", "program": "The DFT code and BoltzTraP2 26.3.1", "known_error": "In our tests on 28 metals, its plasma frequencies missed the measured ones by 13% in the median and were mostly too high, most of all in the magnets Fe and FeSn, at 1.7 and 2.6 times the measured."}, "notes": ["BoltzTraP2 interpolated the bands from 1504 irreducible k-points. The sums over the Fermi surface are at 300 K, without spin–orbit coupling. The plasma frequency is Drude's, unscreened. All electrons are taken to have one mean free path λ, which isn't calculated. Correlations that make electrons heavier are left out."], "structure": {"cell": {"a": 18.77, "b": 4.921, "c": 6.653, "beta": 102.94}, "sites": [["Y", "4i", 0.0901, 0, 0.4597], ["Y", "4i", 0.1567, 0, 0.9865], ["Y", "4i", 0.2896, 0, 0.67], ["Y", "4i", 0.4736, 0, 0.2167], ["Pd", "2a", 0, 0, 0], ["Ga", "4i", 0.3148, 0, 0.243]], "relaxed_in": "r²SCAN", "starting_structure": "a calculated one from the Alexandria database"}, "values": {"plasma_frequency_eV": 1.7, "rms_fermi_velocity_1e5_m_per_s": 2.09, "resistivity_times_mean_free_path_1e-16_ohm_m2": 37.9, "lowest_plasma_frequency_eV": 1.6, "highest_plasma_frequency_eV": 1.79, "resistivity_times_mean_free_path_along_best_axis_1e-16_ohm_m2": 34.1, "resistivity_times_mean_free_path_along_worst_axis_1e-16_ohm_m2": 41.1}, "ground_state": {"method": "r²SCAN", "program": "dft", "energy_above_hull_meV_per_atom": 82, "magnetic_order": "none"}, "notes_on_the_results": {"notes": ["The plasma frequency is 1.79 eV at 3° from c, 1.71 at 3° from the normal to the bc plane and 1.60 along b, with a root mean square of 1.70. On their own k-mesh, these sums have 0.70 states per eV and atom at the Fermi level.", "The resistivity times λ is 34.1 × 10⁻¹⁶ Ω m² along c, 39.2 normal to the bc plane and 41.1 along b, with a harmonic mean of 37.9."]}, "run_times": {"this_property": ["r²SCAN single point with band energies, 7 runs (11 atoms, 196 k-points): from 13 s (bands at 80 k-points) to 65 s (bands at 1,504 k-points) on 16 vCPUs (AMD EPYC), summing to 3.7 min.", "BoltzTraP2, band interpolation and Boltzmann transport, 4 runs (11 atoms, 7 bands): from 3 s (205 irreducible k-points) to 11 s (1,504 irreducible k-points) on 4 vCPUs (AMD EPYC), summing to 21 s.", "Together these used 61 vCPU-minutes."]}}